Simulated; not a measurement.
{"formula": "Ba6As2PCl3", "space_group": "C2/m", "property": "band gap", "method": {"name": "HSE06, without phonons or spin–orbit coupling, but for the values that name the coupling", "program": "dft", "known_error": "In our tests on 150 semiconductors to which it gave 1 to 4 eV, HSE06 missed the measured gap by 0.3 eV on average, and was up to about 1 eV too narrow in ionic ones."}, "notes": ["HSE06's band edges were sought on its k-mesh, at points where the ground state's bands lie at or near their edges, and where its own levels pointed to a narrower gap. So a place that symmetry doesn't fix is usually taken from those bands, and is only rough.", "Coordinates of k are in the reciprocal axes of the conventional cell."], "structure": {"cell": {"a": 8.14, "b": 14.1, "c": 7.908, "beta": 110.07}, "sites": [["Ba", "4i", 0.2525, 0, 0.7706], ["Ba", "8j", 0.2413, 0.1645, 0.2303], ["As", "4g", 0, 0.3333, 0], ["P", "2a", 0, 0, 0], ["Cl", "2d", 0, 0.5, 0.5], ["Cl", "4h", 0, 0.1668, 0.5]], "relaxed_in": "r²SCAN+rVV10", "starting_structure": "a calculated one from the Alexandria database"}, "values": {"band_gap_eV": 1.72, "gap_type": "indirect", "valence_top_at": "near k = (0.67, 0, −0.33)", "conduction_bottom_at": "zone-boundary point k = (0.5, 0.5, −0.5)", "least_direct_gap_eV": 1.76, "least_direct_gap_at": "zone-boundary point k = (0.5, 0.5, −0.5)", "band_gap_with_spin_orbit_eV": 1.71}, "ground_state": {"method": "r²SCAN+rVV10", "program": "dft", "energy_above_hull_meV_per_atom": 0, "band_gap_eV": 1.27, "magnetic_order": "none"}, "notes_on_the_results": {"notes": ["The gap with spin–orbit coupling is HSE06's, less the 0.01 eV that the coupling takes from the gap in r²SCAN on this structure."]}, "run_times": {"this_property": ["HSE06 single point with band energies (12 atoms, 36 k-points, bands at 3 k-points): 26 s on 32 vCPUs (Intel Xeon).", "r²SCAN single point, 2 runs (12 atoms): 9 s (3×3×3 k-mesh) and 41 s (96 k-points) on 4 vCPUs (Intel Xeon).", "r²SCAN single point with band energies, 2 runs (12 atoms, 3×3×3 k-mesh): 9 s (bands at 81 k-points) and 9 s (bands at 51 k-points) on 16 vCPUs.", "r²SCAN single point with band energies (12 atoms, 3×3×3 k-mesh, bands at 15 k-points): 19 s on 4 vCPUs (Intel Xeon).", "r²SCAN+SOC single point with band energies (12 atoms, 3×3×3 k-mesh, with a search for the band edges over many further k-points): 41 s on 16 vCPUs (Intel Xeon).", "Together these used 34 vCPU-minutes.", "Of these, the runs added for a study of the band edges with spin–orbit coupling (methods run: r²SCAN, r²SCAN+SOC) used 20 vCPU-minutes.", "A calculation may also rest on runs that weren't added for it."]}}